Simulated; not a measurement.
{"formula": "Y3Ta2N6", "space_group": "I4/mmm", "property": "optical response and colour of a metal", "method": {"name": "r²SCAN", "program": "dft", "known_error": "In our tests on 21 metals, its reflectance near 633 nm missed the measured one by 4 percentage points in the median, but by 19 to 28 in copper, TiN and AuAl₂, and in an earlier test by 38 in VN."}, "notes": ["The spectrum is that of independent particles, without local fields or spin–orbit coupling. The free electrons' damping isn't calculated, but taken as 0.1 eV. The transitions between bands are smeared by 0.1 eV, and their lifetimes, which would smooth peaks and dips, are left out.", "A reflectance is a flat surface's at normal incidence, and the colour is that of its mirror reflection in daylight. They and ε are means over polarisations. The film is free-standing and has that mean ε, and the sunlight is AM1.5G. The sphere is far smaller than the wavelength, and a value for a range is a mean over photon energy.", "The lowest plasmon is taken as the first energy at which ε₁ rises through zero with an ε₂ under 2, or under 5 if that zero is sharp. The strongest peak of energy loss can lie far higher."], "values": {"unscreened_plasma_energy_of_free_electrons_eV": 3.18, "least_unscreened_plasma_energy_over_polarisations_eV": 0.42, "polarisation_of_plasmon_and_onset": "across c", "lowest_plasmon_eV": 1.38, "interband_onset_eV": null, "width_of_clear_window_above_plasmon_eV": 1.1, "reflectance_percent": {"450 nm": 30, "550 nm": 23, "633 nm": 19, "650 nm": 19}, "permittivity_at_633_nm": {"ε1": 6.2, "ε2": 1.8}, "interband_ε2": {"0.5 eV": 1.9, "0.75 eV": 2.2, "1 eV": 2.7, "1.25 eV": 2.5, "1.5 eV": 2.6, "2 eV": 1.6, "3 eV": 5.8, "5 eV": 10}, "colour_CIELAB": {"L*": 55, "a*": -1, "b*": -12, "C*": 12}, "sunlight_absorbed_by_an_opaque_piece_percent": 67, "daylight_through_a_10_nm_film_percent": 76, "width_of_hyperbolic_range_eV": 0.97, "absorption_of_a_small_sphere_in_water_um2_per_um3": {"400 to 700 nm": 3.9, "700 to 1350 nm": 14}, "mean_interband_ε2_from_800_to_2500_nm": 2.4}, "structure": {"cell": {"a": 3.992, "c": 18.95}, "sites": [["Y", "2a", 0, 0, 0], ["Y", "4e", 0, 0, 0.1793], ["Ta", "4e", 0, 0, 0.399], ["N", "4e", 0, 0, 0.2972], ["N", "8g", 0, 0.5, 0.0834]], "relaxed_in": "r²SCAN", "starting_structure": "a guess, made by putting other elements into another crystal's structure, and relaxing or resizing it with learned potentials"}, "ground_state": {"method": "r²SCAN", "program": "dft", "energy_above_hull_meV_per_atom": 115, "magnetic_order": "none"}, "notes_on_the_results": {"notes": ["The free electrons' plasma energy is 3.18 eV (3.9 across c and 0.4 along c). The plasmon is given for light polarised across c, where the crystal conducts best. With the transitions between bands, the lowest plasmon lies at 1.38 eV, where that polarisation's ε₁ rises through zero and ε₂, with the free electrons' part, is 1.3. By axis, the lowest plasmons are: 1.38 eV across c and none under 8 eV (a zero at 7.41 eV is too damped) along c.", "Up to 8 eV, the mean ε₂ of the transitions between bands has local peaks of 2.8 at 1.0 eV and 10 at 5.0 eV. For light polarised across c, the ε₂ of the transitions between bands is already over 1 at 0.3 eV, the lowest energy that is looked at, so no onset is given. But it falls under 1 higher up. Counting only energies below 5 eV, it stays there longest from 1.27 eV, and that stretch ends at 2.48 eV. It stays under 1 from the plasmon up to 2.48 eV, which is a clear window of 1.10 eV.", "At 633 nm, by axis, ε is 5.2 + 0.68i across c and 8.3 + 4.0i along c. Depending on the polarisation, it reflects 15% across c and 27% along c, a contrast of 11 points by the unrounded values.", "Between 0.5 and 5 eV, a small sphere of it in water absorbs with its most prominent peak at 1.20 eV, where its cross-section for each volume is 40 μm² per μm³ and ε is −3.1 + 2.1i for the polarisation that absorbs most. The sphere's plasmon needs ε₁ near −3.5 and a small ε₂.", "From 0.3 eV, the lowest energy that is looked at, to 1.27 eV the crystal is hyperbolic: ε₁ is negative for one polarisation and positive for another, and in both larger in size than ε₂. The loss matters least at 0.56 eV, where ε is −38 + 11i across c and 11 + 0.26i along c. Its upper end is set by the negative ε₁, and just beyond it ε is −1.6 + 1.7i across c."]}, "run_times": {"this_property": ["r²SCAN single point with independent-particle optics (11 atoms, 512 k-points, 73 empty bands): 19 min on 4 vCPUs (AMD EPYC)."]}}